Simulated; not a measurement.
{"formula": "GeF2", "space_group": "P2_12_12_1", "property": "Seebeck coefficient against doping and temperature", "of": {"carriers": "electrons"}, "method": {"name": "Boltzmann equation at a constant relaxation time, on HSE06's bands with spin–orbit coupling, as our own script fitted them to its levels and r²SCAN's", "program": "The DFT code and BoltzTraP2 26.3.1", "known_error": "In our only tests with gaps over 1 eV in r²SCAN, on three oxides and TiCoSb, whose gaps reach 2.2 eV, it fell short of all 14 measured coefficients, typically by a third. Our checks add no k-points between the lines that a note describes, so a value can occasionally be off by several times what they show, above all where many bands cross near an edge, as in a supercell."}, "notes": ["Each mass is that of one parabolic band with as many electrons and the same conductivity or Seebeck coefficient.", "The values without an axis are for grains of all orientations side by side.", "While one sign of carrier conducts, the coefficient depends on how the relaxation time changes with energy, and not on its length. The second set of values has scattering in proportion to the density of states, which in doped crystals missed measurements by more, nearly always falling short, and sometimes had the wrong sign.", "Doping only moves the Fermi level in the static crystal's bands, which is crude at 10²¹ per cm³. Phonon drag and polarons are left out, and whether the crystal can be so doped or so heated isn't calculated.", "The remaining notes are on the crystal's structure and ground state.", "The gap of a halide in r²SCAN+rVV10 is typically 25 to 35% too narrow, by our tests."], "values": {"net_doping_per_cm3": [1e+18, 1e+19, 1e+20, 1e+21], "seebeck_coefficient_microvolt_per_K": {"300 K": [-536, -342, -169, -75], "600 K": [-661, -464, -275, -130], "900 K": [-732, -534, -340, -167]}, "seebeck_coefficient_with_scattering_by_density_of_states_microvolt_per_K": {"300 K": [-452, -259, -101, -19], "600 K": [-566, -369, -184, -62], "900 K": [-638, -440, -248, -99]}, "seebeck_coefficient_by_axis_microvolt_per_K": {"a": {"300 K": [-528, -334, -160, -57], "600 K": [-640, -443, -253, -108], "900 K": [-708, -510, -316, -147]}, "b": {"300 K": [-538, -343, -170, -77], "600 K": [-660, -463, -273, -129], "900 K": [-730, -532, -338, -164]}, "c": {"300 K": [-542, -347, -175, -83], "600 K": [-677, -480, -291, -141], "900 K": [-749, -551, -356, -179]}}, "conductivity_over_relaxation_time_1e18_per_ohm_m_s": {"300 K": [0.027, 0.27, 2.7, 22], "600 K": [0.025, 0.25, 2.5, 22], "900 K": [0.023, 0.23, 2.3, 21]}, "conductivity_over_relaxation_time_by_axis_1e18_per_ohm_m_s": {"a": {"300 K": [0.018, 0.18, 1.7, 12], "600 K": [0.015, 0.15, 1.5, 11], "900 K": [0.013, 0.13, 1.2, 10]}, "b": {"300 K": [0.04, 0.4, 4.0, 33], "600 K": [0.037, 0.37, 3.7, 33], "900 K": [0.034, 0.34, 3.4, 32]}, "c": {"300 K": [0.022, 0.22, 2.2, 23], "600 K": [0.022, 0.22, 2.2, 23], "900 K": [0.022, 0.22, 2.2, 22]}}, "fermi_level_above_the_conduction_band_bottom_eV": {"300 K": [-0.09, -0.03, 0.05, 0.21], "600 K": [-0.25, -0.13, 0.0, 0.18], "900 K": [-0.44, -0.26, -0.07, 0.15]}, "conductivity_mass_in_electron_masses": {"300 K": [1.0, 1.0, 1.1, 1.3], "600 K": [1.1, 1.1, 1.1, 1.3], "900 K": [1.2, 1.2, 1.2, 1.3]}, "seebeck_mass_in_electron_masses": {"300 K": [1.4, 1.4, 1.6, 2.6], "600 K": [1.8, 1.8, 1.9, 2.5], "900 K": [2.1, 2.1, 2.2, 2.4]}, "highest_power_factor_over_relaxation_time_1e10_W_per_m_K2_s": {"300 K": 13, "600 K": 38, "900 K": 59}, "doping_at_that_power_factor_per_cm3": {"300 K": 1e+21, "600 K": 1e+21, "900 K": 1e+21}, "seebeck_coefficient_at_that_power_factor_microvolt_per_K": {"300 K": -75, "600 K": -130, "900 K": -167}, "with_a_coefficient_of_at_least_100_microvolt_per_K": {"highest_power_factor_over_relaxation_time_1e10_W_per_m_K2_s": {"300 K": 8.5}, "doping_at_that_power_factor_per_cm3": {"300 K": 3e+20}, "seebeck_coefficient_at_that_power_factor_microvolt_per_K": {"300 K": -103}}, "gap_of_these_bands_eV": 5.15}, "structure": {"cell": {"a": 4.458, "b": 5.118, "c": 8.02}, "sites": [["Ge", "4a", 0.2479, 0.0052, 0.1271], ["F", "4a", 0.0399, 0.5886, 0.5275], ["F", "4a", 0.0691, 0.2337, 0.2841]], "relaxed_in": "r²SCAN+rVV10", "starting_structure": "a measured one from the Crystallography Open Database"}, "ground_state": {"method": "r²SCAN+rVV10", "program": "dft", "energy_above_hull_meV_per_atom": 21, "magnetic_order": "none"}, "notes_on_the_results": {"notes": ["The bands are r²SCAN's, corrected by a fit to HSE06's own levels at 40 k-points. Near the edges the fit misses a point that is left out of it by about 1 meV, on average.", "The bands have a gap of 5.15 eV, against a gap of 4.43 eV in r²SCAN with spin–orbit coupling.", "Within 0.3 eV of their bottom, the conduction bands have minima at a point near k = (0, 0.36, 0) (2 valleys, with one spin), at a point near k = (0, 0.37, 0) (2 valleys, with one spin, 0.06 eV higher), at the zone-boundary point k = (0, 0.5, 0) (one valley, 0.19 eV higher) and at the zone-boundary point k = (0.5, 0.5, 0) (one valley, shared by 2 bands, 0.21 eV higher). Here k is in the reciprocal axes of the conventional cell. Valleys with a barrier of under 15 meV between them count as one. Where the coupling parts the spins, a valley that is named for a point may lie beside it. Where two bands cross, the interpolation can make the crossing look like a valley.", "The sums count the calculated bands' states within 1.2 eV of the band edges, with BoltzTraP2's limit on the Fermi function's argument (fd._FD_XMAX) set to 60. For the second set, our script finds the mean squared velocity at each energy in bins of 0.005 meV, on up to eight randomly shifted k-meshes.", "BoltzTraP2 interpolated the bands from 555 k-points that symmetry leaves distinct, and misses further points near the edges by about 3 meV. The crystal's lattice planes lie up to 8.0 Å apart, so each k-point near a band edge was put on a line of 16 across the zone, at right angles to those planes. As a check, the sums were repeated with lines of half as many, and with a Fourier series that is smoother from one line to the next, each time with other random shifts. That changes the given tables of Seebeck coefficients and conductivities by 3% or less, with a coefficient's size taken as at least 86 μV/K and at most 500.", "The highest power factor is sought among the dopings of 10¹⁷ to 10²¹ per cm³ that give the coefficient the carriers' own sign, and leave the Fermi level within 0.5 eV of the gap. At 300, 600 and 900 K it is still rising at one of those limits. At 300 K its coefficient is under 100 μV/K in size, so the carriers' own conduction of heat would leave a poor thermoelectric.", "The remaining notes are on the crystal's structure and ground state.", "Its volume ends 9% smaller than in the measured structure from which it began. The calculation leaves out thermal and zero-point expansion."]}, "run_times": {"this_property": ["r²SCAN single point, 2 runs (12 atoms): 8 s (48 k-points) and 17 s (224 k-points) on 4 vCPUs (AMD EPYC).", "r²SCAN single point with band energies, 2 runs (12 atoms, 48 k-points): 12 s (bands at 34 k-points) and 19 s (bands at 88 k-points) on 4 vCPUs (AMD EPYC).", "r²SCAN+SOC single point with band energies, 8 runs (12 atoms, 48 k-points): from 12 s (bands at 10 k-points) to 38 s (bands at 113 k-points) on 16 vCPUs, summing to 3.8 min.", "Gaussian-process model of a hybrid's correction to the bands, 3 runs: 1 to 2 s each on 4 vCPUs (AMD EPYC), summing to 5 s.", "HSE06+SOC single point with band energies, 2 runs (12 atoms, 24 k-points, light settings): 2.7 min (bands at 12 k-points) and 5.6 min (bands at 18 k-points) on 16 vCPUs.", "BoltzTraP2, band interpolation and Boltzmann transport, 3 runs (12 atoms, 16 bands): from 27 s to 30 s (both of those: 555 irreducible k-points) on 4 vCPUs (AMD EPYC), summing to 86 s.", "BoltzTraP2, band interpolation and search for valleys (12 atoms, 16 bands, 220 irreducible k-points): 3 s on 4 vCPUs (AMD EPYC).", "Together these used 3.4 vCPU-hours."]}}